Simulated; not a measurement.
{"formula": "ZrNbO4", "space_group": "P2_1/c", "property": "Bader charges", "method": {"name": "r²SCAN, with Bader's analysis of the density", "program": "our DFT code", "known_error": "In our tests on over 100 crystals, our DFT code's and VASP's mean charges of an element differed by 0.01 e in the median, and by about 0.3 e at most, in perchlorates, where our DFT code's match a calculation with all the electrons."}, "notes": ["A Bader charge is not an oxidation state: in a salt it's usually smaller, and in an alloy it also counts how the atoms share the space.", "Our own script averages the atoms' charges, and gives any maximum of the density on a bond between two like atoms of a non-metal or metalloid to those atoms.", "Electrons between the atoms, as in an electride, count as an atom's unless the density has a maximum there.", "The remaining notes are on the crystal's structure and ground state.", "Without a U, r²SCAN can turn an insulating oxide or halide with moments into a metal.", "r²SCAN can give a metal moments that are too large, or that the real one lacks, and can choose the wrong order."], "structure": {"cell": {"a": 5.784, "b": 4.821, "c": 5.814, "beta": 112.94}, "sites": [["Zr", "2a", 0, 0, 0], ["Nb", "2d", 0.5, 0, 0.5], ["O", "4e", 0.1521, 0.1938, 0.3492], ["O", "4e", 0.3557, 0.7083, 0.6515]], "relaxed_in": "r²SCAN", "starting_structure": "a calculated one from the Alexandria database"}, "values": {"mean_charges_e": {"Zr": 2.69, "Nb": 2.55, "O": -1.31}, "mean_basin_volumes_Å3": {"Zr": 10.2, "Nb": 10.5, "O": 13.5}}, "ground_state": {"method": "r²SCAN", "program": "our DFT code", "energy_above_hull_meV_per_atom": 99, "magnetic_order": "antiferromagnetic"}, "notes_on_the_results": {"notes": ["The remaining notes are on the crystal's structure and ground state.", "Another structure of this formula, one from the Materials Project in space group C2/c, lies 19 meV per atom below the crystal.", "Against the structure on which the magnetic orders were first compared, the lowest one's relaxation shifts atoms by up to 0.05 Å."]}, "run_times": {"this_property": ["Our DFT code, r²SCAN single point with Bader charges (24 atoms, 320 k-points, spin-polarised): 1.7 min on 16 vCPUs (AMD EPYC)."]}}